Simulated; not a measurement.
{"formula": "Cs4Sc3PaSe8", "space_group": "R-3m", "property": "relaxed structure and formation energy", "method": {"name": "r²SCAN+rVV10", "program": "dft", "known_error": "On compounds of Pa to Cm in our tests, with or without rVV10, it missed over 50 measured formation enthalpies by 0.07 to 0.08 eV per atom and 147 volumes by 2.2% on average. Its competing phases and elements may have used any of our builds. Put on one zero, their energies agreed within 0.13 meV per atom in nine of ten, but about one magnetic run in fifty ended in another state."}, "notes": ["A learned potential took the relaxation's first steps, and DFT finished it. No distortion of lower symmetry was looked for, except any that an order of spins or orbitals brings, so the crystal may be unstable against one.", "The values with spin–orbit coupling rest on a further run, with no atom moved and the spins started along c. All the others leave it out. With Pa to Cm we haven't tested the coupling's effect on the formation energy against measurement, and it can differ much between functionals and between programs.", "The hull is built from a list of measured and predicted phases of these elements, in the same method. Most of those were relaxed by a learned potential and then loosely by DFT, which in a few left the potential's cell as it was.", "In our tests the cohesive energies of 22 transition metals missed by 0.4 eV per atom on average, and a compound carries its elements' errors in proportion.", "In our tests the cohesive energies of Th to Cm missed by up to 1 eV per atom.", "The states at the Fermi level are averaged over about 0.1 eV.", "A label such as Cs1 counts that element's sites, in the structure's order.", "The formation energy is relative to bcc Cs, hcp Sc (ferromagnetic in r²SCAN+rVV10, unlike the real metal; the moments lower that metal by about 40 meV per Sc atom), tetragonal Pa and trigonal Se.", "Our list of phases has no other structure of this formula, so none was compared.", "Few compounds of Pa have been made, so a missing competing phase is likelier than usual.", "A partly filled 5f shell has several states in r²SCAN, and a calculation can end in one that is up to 0.1 eV per atom above the lowest, with another gap and another ranking of the magnetic orders.", "The moments on protactinium are the spins alone, without the orbital moment, which opposes the spin and is usually as large or larger. The real moments on protactinium, and their order, may be quite different, or they may vanish.", "Protactinium has no stable isotope, so this crystal is radioactive.", "r²SCAN+rVV10 can give a metal moments that are too large, or that the real one lacks, and can choose the wrong order."], "caution": "Some of these results are doubtful; see the notes after them.", "structure": {"cell": {"a": 8.14, "c": 24.886}, "sites": [["Cs", "3a", 0, 0, 0], ["Cs", "9e", 0.5, 0, 0], ["Sc", "9d", 0.5, 0, 0.5], ["Pa", "3b", 0, 0, 0.5], ["Se", "6c", 0, 0, 0.2256], ["Se", "18h", 0.1611, 0.8389, 0.1055]], "relaxed_in": "r²SCAN+rVV10", "before_relaxation": {"source": "a calculated one from the Alexandria database", "space_group": "R-3m", "cell": {"a": 8.242, "c": 25.051}, "sites": [["Cs", "3a", 0, 0, 0], ["Cs", "9e", 0.5, 0, 0], ["Sc", "9d", 0.5, 0, 0.5], ["Pa", "3b", 0, 0, 0.5], ["Se", "6c", 0, 0, 0.2252], ["Se", "18h", 0.1622, 0.8378, 0.1061]]}}, "values": {"formation_energy_eV_per_atom": -1.778, "energy_above_hull_meV_per_atom": 13, "cohesive_energy_eV_per_atom": 4.54, "band_gap_eV": 0.0, "states_at_fermi_level_per_eV_per_atom": 0.49, "unenhanced_sommerfeld_coefficient_mJ_per_K2_per_mol_of_atoms": 1.16, "density_g_per_cm3": 5.34, "volume_Å3_per_atom": 29.75, "magnetic_order": "antiferromagnetic", "kind_of_order_is_decided_in_this_method": false, "net_moment_μB_per_formula_unit": 0.0, "formation_energy_with_spin_orbit_eV_per_atom": -1.777, "band_gap_with_spin_orbit_eV": 0.0, "states_at_fermi_level_with_spin_orbit_per_eV_per_atom": 0.43, "dimensions_of_bonding": 3, "is_polar": false, "nearest_neighbours_Å": {"Sc–Se": 2.77, "Pa–Se": 2.87, "Cs–Se": 3.47}, "neighbours": {"Cs1": "6 Se at 3.47 Å", "Cs2": "6 Se (4 at 3.55 and 2 at 3.56 Å)", "Sc": "6 Se at 2.77 Å [ScSe₆ octahedron, angles 85 to 95°]", "Pa": "6 Se at 2.87 Å [PaSe₆ octahedron, angles 86 to 94°]", "Se1": "3 Sc at 2.77 Å and 3 Cs at 3.56 Å", "Se2": "2 Sc at 2.77 Å, 1 Pa at 2.87 Å and 3 Cs (1 at 3.47 and 2 at 3.55 Å)"}, "lowest_mixture_of_other_formulas": [{"formula": "CsScSe2", "space_group": "P6_3/mmc", "share_of_atoms": 0.75, "formation_energy_eV_per_atom": -1.867, "structure_is_from": "Alexandria"}, {"formula": "Cs2PaSe3", "space_group": "C2/m", "share_of_atoms": 0.15, "formation_energy_eV_per_atom": -1.623, "structure_is_by_analogy": true}, {"formula": "CsPa3Se4", "space_group": "P6_3/mmc", "share_of_atoms": 0.1, "formation_energy_eV_per_atom": -1.463, "structure_is_by_analogy": true}], "energy_above_that_mixture_meV_per_atom": 13}, "notes_on_the_results": {"notes": ["Through its 6 Se, Sc shares edges with 4 Sc and 2 Pa. Through its 6 Se, Pa shares edges with 6 Sc. That count leaves out Cs.", "The magnetic order is undecided, since the lowest states are too close to rank with confidence.", "Its Fermi level lies about 0.6 eV above a gap of about 1.6 eV, with 4 electrons between them for every 32 atoms. r²SCAN puts the filled 5f levels of protactinium too high and the empty ones too low, which can close a gap."]}, "run_times": {"relaxation_and_ground_state": ["The learned potential PET-MAD, first guess at the structure, which DFT may not use (16 atoms): 13 s on 4 vCPUs (AMD EPYC).", "r²SCAN+rVV10 single point (16 atoms, 25 k-points, spin-polarised): 56 s on 4 vCPUs (AMD EPYC).", "r²SCAN+rVV10 single point, 10 runs (spin-polarised): from 12 s (16 atoms, 50 k-points, light settings) to 3.3 min (32 atoms, 64 k-points, light settings) on 16 vCPUs, summing to 13 min.", "r²SCAN+rVV10 relaxation (16 atoms, 108 k-points, spin-polarised, 5 steps): 2.5 min on 16 vCPUs (Intel Xeon).", "r²SCAN+rVV10 single point (16 atoms, 100 k-points, light settings): 20 s on 4 vCPUs (Intel Xeon).", "r²SCAN+rVV10 single point, 4 runs (spin-polarised, light settings): from 15 s to 34 s (both of those: 32 atoms, 25 k-points) on 16 vCPUs, summing to 1.7 min.", "r²SCAN+rVV10 single point with band energies (32 atoms, 256 k-points, bands at 35 k-points, spin-polarised): 6.6 min on 16 vCPUs (Intel Xeon).", "r²SCAN+rVV10 single point with density of states (32 atoms, 25 k-points, 200-point k-mesh for the density of states, spin-polarised): 3.5 min on 16 vCPUs (Intel Xeon).", "r²SCAN+rVV10+SOC single point with density of states (32 atoms, 25 k-points, 200-point k-mesh for the density of states): 68 s on 16 vCPUs (AMD EPYC).", "Together these used 7.7 vCPU-hours."]}}